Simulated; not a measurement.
{"step": "C–H + HF → C–F + H₂", "site": "a dangling bond on C, backed by three Si", "place": "0.8 Å into the 4H-SiC from interface 2, the C face, (000-1), of 4H-SiC under SiO₂", "stack": "SiO₂ on the polar faces of 4H-SiC", "series": ["a molecule that takes the H off one passivated site (at H185, a dangling bond on C, backed by three Si) in a stack of SiO₂ on the polar faces of 4H-SiC, by the molecule", "the step X–H + HF → X–F + H₂ (X is the site's own atom), at the dangling bonds in a stack of SiO₂ on the polar faces of 4H-SiC"], "model": "The clean cell has 282 atoms and is 11.1 × 11.1 Å in the plane. It repeats 15 Å of 4H-SiC and 11 Å of amorphous SiO₂, with no vacuum. In the plane the 4H-SiC has r²SCAN's lattice constant (a = 3.078 Å). The film is one small, fully bonded network of about 2.2 g/cm³, which stands in for the glass. Interface 1 has 11 Si–O bonds to the film, with one C adatom on three Si. Interface 2 has eight C–Si and three C–O bonds to the film. The cell is one of 48 networks that were annealed by switching bonds under a model of springs, with eight H atoms on chosen sorts of site. The learned potential PET-MAD relaxed the lowest, and r²SCAN chose among eight for a low energy, a clean gap, a small field in the channel and a usual density. The cell was aged until 47 anneals and pushes with PET-MAD proposed nothing that r²SCAN put 0.01 eV lower. r²SCAN then relaxed its atoms and its period. A real interface has many local structures, and this is only one.", "method": "Plane-wave PAW DFT in our DFT code, with waves that fade out about a cutoff of 510 eV and end at 561, the one k-point (¼, ¼, ¼) and 0.01 eV of Gaussian smearing. A model of springs sketched routes for this step, with its possible partners and the sides from which they meet. A learned potential followed those, and proposed 2 routes. The meta-GGA r²SCAN took a single point at each one's top, and relaxed the ends of each, with all atoms free in a fixed lattice. It ran a climbing-image nudged elastic band of five inner images on 2 of them, and the one with about the lowest top is given, with a preference for the named bonds and for low ends. The screened hybrid HSE06 then relaxed that route's ends and band again. The values in the double range-separated hybrid HISS are single points on HSE06's structures. The values in r²SCAN+rVV10 and the GGA RPBE are single points on r²SCAN's structures. The periodic images of each stage's fitted dipole are removed by this study's own model of layered dielectrics. Every functional's start, top and end were solved with a search for lower electronic states. This is one step at one site of one model, and another mechanism can be lower. The energies have no vibrations, tunnelling or temperature.", "known_errors": "Against 10 measured activation energies of H₂'s reaction with dangling bonds and of the H's loss, with zero-point terms, HSE06 was 0.35 eV off on average (16% of their size). That missed our marks, but beat predicting no change between like cases. The others' mean misses were: HISS 0.36 eV (17%), r²SCAN 0.39 eV (18%). At the Si and Ge of a channel, its barriers counted from H₂ in the gas were on average 0.33 eV too low (21%), and its energies to free an H atom 0.48 eV too high (18%). Some of the measured barriers count from H₂ dissolved in the oxide, which could move that first error by 0.1 eV (6%) either way. Those are all in Si, SiGe, SiC or SiO₂, and no other material's, passivant's or step's energy was checked. In 162 cases drawn at random, a wider search from another seed found a top over 0.1 eV lower in r²SCAN for 11, by up to 1.05 eV (65% of its barrier). In 124 cases, VASP's r²SCAN barrier on the same structures differed by 0.01 eV on average (0.9%). A site alone was relaxed once from the clean stack's structure, with no search for lower forms. ", "notes": ["In HSE06 the path passes a well of at least 1.54 eV, so it is more than one step, and only one of its tops was climbed."], "conventions": "The reaction energy is the end's less the start's. Each is this route's own local minimum, with the reactants or the products side by side, and their lowest form can lie well under it. Atoms keep their numbers in the clean stack, but for added ones and the site's own H, which follow those, and z runs across the layers. Each near atom is given in one periodic image, so a bond may cross the cell's edge. An IAO charge is an atom's charge in our DFT code's intrinsic atomic orbitals.", "bonds_in_HSE06": {"broken": ["C4–H283", "F284–H285"], "formed": ["C4–F284", "H283–H285"]}, "barrier_eV": {"HSE06": 5.51, "HISS": 5.69, "r²SCAN": 5.24, "r²SCAN+rVV10": 5.2, "RPBE": 5.32}, "reverse_barrier_eV": {"HSE06": 3.31, "HISS": 3.43, "r²SCAN": 3.02, "r²SCAN+rVV10": 3.01, "RPBE": 3.1}, "reaction_energy_eV": {"HSE06": 2.2, "HISS": 2.26, "r²SCAN": 2.21, "r²SCAN+rVV10": 2.19, "RPBE": 2.22}, "eV over the neutral passivated site alone and HF in the gas": {"start": {"HSE06": -0.04, "HISS": -0.09, "r²SCAN": -0.24, "r²SCAN+rVV10": -0.4, "RPBE": 0.28}, "top": {"HSE06": 5.47, "HISS": 5.6, "r²SCAN": 5.0, "r²SCAN+rVV10": 4.8, "RPBE": 5.6}, "end": {"HSE06": 2.16, "HISS": 2.17, "r²SCAN": 1.98, "r²SCAN+rVV10": 1.79, "RPBE": 2.5}}, "eV over the neutral passivated site alone and H₂ in the gas": {"start": {"HSE06": -2.15, "HISS": -2.23, "r²SCAN": -2.14, "r²SCAN+rVV10": -2.21, "RPBE": -1.85}, "top": {"HSE06": 3.36, "HISS": 3.45, "r²SCAN": 3.1, "r²SCAN+rVV10": 2.99, "RPBE": 3.48}, "end": {"HSE06": 0.05, "HISS": 0.03, "r²SCAN": 0.08, "r²SCAN+rVV10": -0.02, "RPBE": 0.37}}, "reaction_energy_between_the_separated_parts_eV": {"HSE06": 2.11, "HISS": 2.14, "r²SCAN": 1.9, "r²SCAN+rVV10": 1.81, "RPBE": 2.12}, "agreement_of_the_functionals": {"spread_of_the_barrier": "0.49 eV, or 9% of HSE06's barrier", "all_give_the_reaction_energy_one_sign": true}, "paths": {"HSE06": {"distance_along_it_angstrom": [0.0, 2.39, 7.02, 9.88, 13.01, 18.42, 21.94], "uncorrected_energy_eV": [0.0, 0.51, 2.95, 1.41, 5.51, 2.45, 2.2], "lengths_angstrom": {"C4–H283": [1.09, 1.09, 1.17, 3.73, 2.17, 5.63, 7.31], "C4–F284": [6.02, 4.89, 2.64, 2.84, 2.21, 1.42, 1.42], "H283–H285": [5.19, 3.43, 1.28, 3.23, 0.77, 0.74, 0.74], "F284–H285": [0.94, 0.93, 1.97, 1.75, 1.75, 3.87, 6.12]}}, "r²SCAN": {"distance_along_it_angstrom": [0.0, 4.43, 6.75, 8.41, 11.7, 14.52, 21.21], "uncorrected_energy_eV": [0.0, 0.74, 0.91, 1.12, 1.6, 5.24, 2.21], "lengths_angstrom": {"C4–H283": [1.1, 1.1, 1.1, 1.09, 2.83, 2.26, 6.48], "C4–F284": [6.03, 3.38, 3.94, 2.86, 2.84, 2.23, 1.45], "H283–H285": [5.17, 2.58, 2.74, 2.18, 2.21, 0.78, 0.74], "F284–H285": [0.94, 1.05, 0.95, 0.97, 1.81, 1.83, 4.88]}}}, "hydrogen's_vibrations_in_r²SCAN": {"moving_atoms_with_all_others_held": ["H283", "H285"], "harmonic_modes_per_cm": {"start": [593, 716, 921, 928, 2935, 3494], "top": [478, 554, 669, 764, 778, 3526], "end": [161, 236, 322, 347, 438, 4448]}, "note": "The top's unstable mode needs atoms that are held here, so it isn't among these, and the top's zero-point term keeps a mode too many.", "zero_point_energy_to_add_eV": {"barrier": {"H": -0.175, "D": -0.124}, "reverse_barrier": {"H": 0.051, "D": 0.036}, "reaction_energy": {"H": -0.225, "D": -0.159}}}, "rates": {"about": "Estimates as (kT/h) exp(−barrier/kT), with any zero-point term above, and with no entropy or tunnelling. They are for atoms that already lie as at that end, so the supply of a reactant isn't in them. A barrier under 0.15 eV has none, nor has a path with no top between its ends, or an end that is held or that lies over a dip. The isotope ratio is from the harmonic partition functions of the modes above. An error of 0.1 eV is a factor of 18 at 125 °C, and of 6 at 400 °C.", "forward at 125 °C": {"log10_per_second": {"HSE06": -54.6, "HISS": -56.9, "r²SCAN": -51.2, "r²SCAN+rVV10": -50.7, "RPBE": -52.2}, "spread_in_decades": 6.2, "rate_over_that_with_D_for_every_moving_H": 3.6}, "forward at 400 °C": {"log10_per_second": {"HSE06": -26.8, "HISS": -28.1, "r²SCAN": -24.8, "r²SCAN+rVV10": -24.5, "RPBE": -25.4}, "spread_in_decades": 3.6, "rate_over_that_with_D_for_every_moving_H": 1.8}, "reverse at 125 °C": {"log10_per_second": {"HSE06": -29.6, "HISS": -31.1, "r²SCAN": -26.0, "r²SCAN+rVV10": -25.8, "RPBE": -27.0}, "spread_in_decades": 5.3, "rate_over_that_with_D_for_every_moving_H": 1.1}, "reverse at 400 °C": {"log10_per_second": {"HSE06": -12.0, "HISS": -12.9, "r²SCAN": -9.8, "r²SCAN+rVV10": -9.8, "RPBE": -10.4}, "spread_in_decades": 3.1, "rate_over_that_with_D_for_every_moving_H": 1.1}}, "electrons_in_HSE06": {"gap of 4H-SiC, eV": 3.13, "start": {"iao_charges": {"H283": 0.2, "F284": -0.51, "H285": 0.46, "C4": -0.99}}, "top": {"iao_charges": {"H283": 0.05, "F284": -0.57, "H285": 0.07, "C4": -0.59}, "localised orbitals over the valence edge of 4H-SiC": [{"eV": 1.95, "spin": "both", "filling": 0.0, "largest_shares": {"C4": 0.49, "H283": 0.08}}]}, "end": {"iao_charges": {"H283": 0.0, "F284": -0.32, "H285": 0.0, "C4": -0.5}}}, "ends_in_HSE06": {"start": [{"atom": "H283", "bonds_angstrom": {"C4": 1.095}}, {"atom": "F284", "bonds_angstrom": {"H285": 0.937}}, {"atom": "H285", "bonds_angstrom": {"F284": 0.937}}, {"atom": "C4", "bonds_angstrom": {"H283": 1.095, "Si18": 1.863, "Si30": 1.865, "Si21": 1.871}, "bond_angles_degrees": [107.2, 108.4, 108.7, 109.8, 111.2, 111.5]}], "end": [{"atom": "H283", "bonds_angstrom": {"H285": 0.744}}, {"atom": "F284", "bonds_angstrom": {"C4": 1.423}}, {"atom": "H285", "bonds_angstrom": {"H283": 0.744}}, {"atom": "C4", "bonds_angstrom": {"F284": 1.423, "Si18": 1.881, "Si30": 1.885, "Si21": 1.89}, "bond_angles_degrees": [106.5, 106.6, 108.0, 110.9, 112.2, 112.4]}]}, "near_atoms_in_HSE06_angstrom": {"start": {"H285": [-2.25, 0.1, -4.14], "H283": [0.51, 0.14, 0.26], "F284": [-2.94, 0.38, -3.57], "C4": [0.53, 0.18, 1.35], "O282": [-1.23, 1.65, -1.1], "O271": [-1.37, -1.97, -0.08], "Si18": [0.12, -1.52, 1.98], "Si30": [-0.77, 1.39, 1.92], "Si21": [2.24, 0.71, 1.89], "Si198": [-0.31, 2.9, -0.55], "O273": [2.3, -0.8, -1.41], "O251": [1.16, 2.52, -1.1], "C1": [-0.32, 3.1, 1.31], "O262": [-3.26, -0.5, -1.08], "C33": [0.13, -1.53, 3.83], "C45": [-0.75, 1.42, 3.8], "C36": [2.25, 0.7, 3.77], "O233": [-3.78, 1.91, -1.17], "O265": [-0.66, 2.28, -4.16], "Si202": [0.17, 0.99, -4.65], "O228": [5.09, -0.55, -1.16], "O268": [-0.95, -0.09, -5.19], "O240": [-3.01, 3.33, -3.24], "O249": [-4.86, -2.74, -1.12], "Si210": [-4.31, 2.79, -2.4], "O252": [-5.43, 1.97, -3.25], "Si207": [-1.56, -0.73, -6.55], "O276": [-2.72, -3.48, -5.34], "O245": [-3.16, -0.63, -6.43], "O254": [-5.14, 0.83, -5.51], "H189": [-5.11, -2.78, -5.75]}, "top, those over 0.1 Å from the start": {"H285": [0.0, 0.0, 0.0], "H283": [-0.57, -0.52, -0.1], "F284": [1.61, 0.66, -0.12], "C4": [0.44, 0.18, 1.69], "O271": [-1.47, -2.06, -0.11], "Si18": [0.07, -1.59, 2.02], "Si30": [-0.86, 1.48, 1.94], "Si21": [2.22, 0.75, 1.7], "O273": [2.59, -0.91, -1.69], "O251": [1.16, 2.81, -1.23], "O262": [-3.23, -0.44, -1.15], "O265": [-0.72, 2.18, -4.18], "O228": [5.15, -0.37, -1.16], "O268": [-0.89, -0.2, -5.23], "O240": [-3.04, 3.26, -3.31], "O249": [-4.92, -2.64, -1.19]}, "end, those over 0.1 Å from the start": {"H285": [-4.06, -1.67, -3.63], "H283": [-4.48, -1.07, -3.76], "F284": [0.54, 0.15, -0.02], "O282": [-1.27, 1.77, -1.13], "O273": [2.45, -0.87, -1.51], "O251": [1.16, 2.63, -1.13], "O228": [5.15, -0.45, -1.15]}}, "other_routes_in_r²SCAN": ["Its top lies 0.02 eV over the given one's, and in it Si204–F284 also breaks, O271–H285 also breaks and F284–H285 doesn't change as named."], "run_times": ["r²SCAN relaxation in our DFT code (282 atoms): 48 s on 16 vCPUs (AMD EPYC).", "r²SCAN single point with a search for lower states in our DFT code, 5 runs (282 to 284 atoms): 100 to 372 s each on 16 vCPUs (AMD EPYC, Intel Xeon).", "sketches of the reaction's routes from a model of springs: 4 s on 2 vCPUs (AMD EPYC).", "searches for saddles and their ends with a learned potential, and not DFT (284 atoms): 84 s on one shared H100.", "r²SCAN single point in our DFT code, 2 runs (284 atoms): 52 to 67 s each on 16 vCPUs (Intel Xeon, Intel Xeon 6975P-C).", "r²SCAN relaxation of a reaction's end in our DFT code, 5 runs (282 to 284 atoms): 75 to 197 s each on 16 vCPUs (AMD EPYC, AMD EPYC 9755, Intel Xeon).", "r²SCAN elastic band in our DFT code, 2 runs (284 atoms): 3,824 to 4,026 s each on 16 vCPUs (Intel Xeon).", "HSE06 relaxation in our DFT code (282 atoms): 221 s on 16 vCPUs (AMD EPYC).", "HSE06 single point with a search for lower states in our DFT code (282 atoms): 29 s on one H200.", "HSE06 relaxation of a reaction's end in our DFT code, 2 runs (284 atoms): 257 to 467 s each on 16 vCPUs (Intel Xeon).", "HSE06 elastic band in our DFT code (284 atoms): 3,542 s on 32 vCPUs (AMD EPYC).", "HSE06 single point with a search for lower states in our DFT code, 4 runs (282 to 284 atoms): 30 to 32 s each on one H100.", "HSE06 relaxation of a reaction's end in our DFT code (282 atoms): 15 s on one H100.", "HISS single point with a search for lower states in our DFT code, 4 runs (282 to 284 atoms): 45 to 49 s each on one H100.", "HISS single point with a search for lower states in our DFT code (282 atoms): 53 s on one H200.", "RPBE single point with a search for lower states in our DFT code, 5 runs (282 to 284 atoms): 81 to 250 s each on 16 vCPUs (AMD EPYC, Intel Xeon).", "r²SCAN+rVV10 single point with a search for lower states in our DFT code, 5 runs (282 to 284 atoms): 80 to 349 s each on 16 vCPUs (AMD EPYC, Intel Xeon).", "r²SCAN displacements of hydrogen in our DFT code, 3 runs (284 atoms): 327 to 556 s each on 16 vCPUs (AMD EPYC 9755, Intel Xeon)."]}